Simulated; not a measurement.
{"formula": "SmCrTeO6", "space_group": "P-31c", "property": "magnetic ground state among collinear orders", "method": {"name": "r²SCAN+U (U = 1 eV on Cr)", "program": "our DFT code", "known_error": "On oxides and halides with a U in our tests, it told rightly whether a magnet has a net moment or is an antiferromagnet in 158 of 184, missed measured ordered moments by 0.3 μB on average, and gave an order to 10 of 11 that really have none. Its competing phases and elements may have used one too. Put on one zero, their energies agreed within 0.13 meV per atom in nine of ten, but about one magnetic run in fifty ended in another state."}, "notes": ["The moments are spins alone, and a site's is that within a sphere whose radius is about 0.4 of its atom's shortest bond.", "The values with spin–orbit coupling rest on a further run, with no atom moved and the spins started along c. All the others leave it out. That run, and the one without it on the same k-points, are VASP's in r²SCAN+U, since our DFT code can't add it with our PAW files that hold 4f electrons in the core. VASP's hold them there too.", "Sm is calculated as trivalent, with its 4f electrons held in the core, so their moment and levels are left out. Its PAW file is pslibrary's, regenerated with an added f projector that was set by agreement with VASP.", "Sm's empty 4f level may really lie below the conduction band, and narrow the gap.", "In our tests on oxides, the gap in r²SCAN with a U missed measured ones by 0.5 eV on average, and was about as often too wide as too narrow.", "The ground state's values with spin–orbit coupling are our DFT code's without it, plus the changes that VASP finds in r²SCAN+U, since our DFT code can't add it with our PAW files that hold 4f electrons in the core.", "The nearest spins form triangles, whose three spins can't all be opposed. So a non-collinear order, which this search leaves out, may be lower."], "caution": "Some of these results are doubtful; see the notes after them.", "structure": {"cell": {"a": 5.144, "c": 10.007}, "sites": [["Sm", "2b", 0, 0, 0], ["Cr", "2c", "1/3", "2/3", 0.25], ["Te", "2d", "2/3", "1/3", 0.25], ["O", "12i", 0.009, 0.3702, 0.6427]], "relaxed_in": "r²SCAN+U (U = 1 eV on Cr)", "starting_structure": "a calculated one from the Materials Project"}, "values": {"magnetic_order_without_4f_moments": "antiferromagnetic", "kind_of_order_is_decided_in_this_method": true, "net_moment_without_4f_moments_μB_per_formula_unit": 0.0, "site_moments_without_4f_moments_μB": {"Cr": [2.43, -2.43]}, "with_spin_orbit": {"sizes_of_spin_moments_without_4f_moments_μB": {"Cr": 2.43}}, "without_it_on_the_same_k_points": {"sizes_of_spin_moments_without_4f_moments_μB": {"Cr": 2.43}}, "list_of_orders": [{"order": "the ground state's order (spins opposed in 2/3 of the Cr–Cr pairs at 5.14 Å and 1/3 at 5.82 Å)", "energy_meV_per_magnetic_atom": -5.0}, {"order": "spins opposed in 2/3 of the Cr–Cr pairs at 5.14 Å and half at 5.82 Å", "energy_meV_per_magnetic_atom": -5.0}, {"order": "spins opposed in 2/3 of the Cr–Cr pairs at 5.14 Å and 2/3 at 5.82 Å", "energy_meV_per_magnetic_atom": -4.9}, {"order": "parallel spins", "energy_meV_per_magnetic_atom": 0}]}, "ground_state": {"method": "r²SCAN+U", "program": "our DFT code", "energy_above_hull_meV_per_atom": 0}, "notes_on_the_results": {"notes": ["By their coarse meshes of k-points, the list's energies can be several meV off.", "Spins are opposed in 2/3 of the Cr–Cr pairs at 5.14 Å and in 1/3 at 5.82 Å. The spins form (100) layers 1.5 to 3.0 Å apart, two up and two down.", "This is the lowest state found from seven collinear starts. The list's distances and energies, per Cr, are from rougher runs with fewer k-points, on the structure relaxed from parallel spins. With the full k-points, and relaxed only where that promised a gain, this state lies 5.0 meV per Cr below parallel spins. Relaxing this order promised next to no gain, so its structure is the one to which the parallel start relaxed. The list leaves out further states, from +0.1 up."]}}